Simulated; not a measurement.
{"formula": "Li2ThSb2", "space_group": "P-3m1", "property": "relaxed structure and formation energy", "method": {"name": "r²SCAN+rVV10", "program": "our DFT code"}, "notes": ["A learned potential took the relaxation's first steps, and DFT finished it. No distortion of lower symmetry was looked for, except any that an order of spins or orbitals brings, so the crystal may be unstable against one.", "The values with spin–orbit coupling rest on a further run, with no atom moved. All the others leave it out. In our tests on ThN and ThTe, the coupling raised the formation energy by 0.01 eV per atom in our DFT code, but by 0.06 and 0.03 in VASP.", "The hull is built from a list of measured and predicted phases of these elements, in the same method. Most of those were relaxed by a learned potential and then loosely by DFT, which in a few left the potential's cell as it was.", "In our tests the cohesive energies of Th to Cm missed by up to 1 eV per atom.", "The formation energy is relative to bcc Li, fcc Th and rhombohedral Sb.", "Our list of phases has no other structure of this formula, so none was compared.", "Thorium has no stable isotope, so this crystal is radioactive.", "Without spin–orbit coupling, a narrow gap in r²SCAN+rVV10 of a compound of Sb, Te, Hg or Tl can be too wide as well as too narrow.", "With spin–orbit coupling a gap in r²SCAN+rVV10 is usually too narrow, so it needn't be nearer the real one than the gap without."], "values": {"formation_energy_eV_per_atom": -0.899, "energy_above_hull_meV_per_atom": 10, "cohesive_energy_eV_per_atom": 3.94, "band_gap_eV": 0.81, "gap_is_direct": false, "least_direct_gap_eV": 1.25, "density_g_per_cm3": 6.07, "volume_Å3_per_atom": 26.77, "magnetic_order": "none", "formation_energy_with_spin_orbit_eV_per_atom": -0.903, "band_gap_with_spin_orbit_eV": 0.63, "least_direct_gap_with_spin_orbit_eV": 1.03, "dimensions_of_bonding": 3, "is_polar": false, "nearest_neighbours_Å": {"Li–Sb": 2.82, "Th–Sb": 3.19}, "neighbours": {"Li": "4 Sb (3 at 2.82 and 1 at 2.85 Å) and 3 Li at 3.21 Å", "Th": "6 Sb at 3.19 Å [octahedron]", "Sb": "4 Li (3 at 2.82 and 1 at 2.85 Å) and 3 Th at 3.19 Å"}, "shortest_distances_of_other_pairs_Å": {"Li–Th": 3.84}, "lowest_mixture_of_other_formulas": [{"formula": "Li3Sb", "space_group": "P6_3/mmc", "share_of_atoms": 0.533, "formation_energy_eV_per_atom": -0.729, "structure_is_from": "the Materials Project"}, {"formula": "Th3Sb4", "space_group": "I-43d", "share_of_atoms": 0.467, "formation_energy_eV_per_atom": -1.115, "structure_is_from": "the Materials Project"}], "energy_above_that_mixture_meV_per_atom": 10}, "structure": {"cell": {"a": 4.556, "c": 7.446}, "sites": [["Li", "2d", "1/3", "2/3", 0.376], ["Th", "1a", 0, 0, 0], ["Sb", "2d", "1/3", "2/3", 0.7588]], "relaxed_in": "r²SCAN+rVV10", "before_relaxation": {"source": "a calculated one from the Alexandria database", "space_group": "P-3m1", "cell": {"a": 4.58, "c": 7.461}, "sites": [["Li", "2d", "1/3", "2/3", 0.3732], ["Th", "1a", 0, 0, 0], ["Sb", "2d", "1/3", "2/3", 0.7593]]}}, "notes_on_the_results": {"notes": ["The relaxed crystal is itself among the listed phases, one from Alexandria.", "No moments survive from a start with parallel spins.", "The band gap is indirect, from Γ to L. The least direct gap lies at L."], "on_the_method": {"known_error": "On compounds with a large volume per atom in our tests, it missed measured formation enthalpies by 0.06 eV per atom and volumes by 1.7% on average. Its competing phases and elements may have used any of our builds. Put on one zero, their energies agreed within 0.13 meV per atom in nine of ten, but about one magnetic run in fifty ended in another state."}}, "run_times": {"relaxation_and_ground_state": ["The learned potential PET-MAD, first guess at the structure, which DFT may not use (5 atoms): 17 s on 4 vCPUs (AMD EPYC).", "Our DFT code, r²SCAN+rVV10 single point, 4 runs (5 atoms): from 8 s (144 k-points) to 11 s (384 k-points) on 4 vCPUs (Intel Xeon), summing to 39 s.", "Our DFT code, r²SCAN+rVV10 relaxation (5 atoms, 196 k-points, 6 steps): 15 s on 4 vCPUs (Intel Xeon).", "Our DFT code, r²SCAN+rVV10 single point with band energies, 4 runs (5 atoms, 240 k-points): from 9 s (bands at 12 k-points) to 15 s (bands at 118 k-points) on 4 vCPUs (Intel Xeon), summing to 44 s.", "Our DFT code, r²SCAN+rVV10+SOC single point with band energies (5 atoms, 144 k-points, bands at 10 k-points): 18 s on 4 vCPUs (Intel Xeon).", "Our DFT code, r²SCAN+rVV10+SOC single point with band energies (5 atoms, 144 k-points, with a search for the band edges over many further k-points): 7 s on 16 vCPUs (Intel Xeon).", "Together these used 11 vCPU-minutes."]}}